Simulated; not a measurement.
{"formula": "SrSe", "space_group": "Fm-3m", "property": "the electronic and static permittivities, Born charges and optical vibrations at Γ", "method": {"name": "the dielectric response, starting from the crystal as relaxed in r²SCAN+rVV10", "program": "our DFT code", "run_in": "r²SCAN+rVV10", "as_run": ["Our DFT code calculated the response to a field by perturbation theory in r²SCAN, and the vibrations at Γ from displacements in r²SCAN+rVV10, for the relaxed crystal."], "by_quantity": ["birefringence: r²SCAN, of the electrons alone, at long wavelengths; in size", "electronic permittivity: r²SCAN", "refractive index: r²SCAN, of the electrons alone, at long wavelengths"], "in_general": "Perturbation theory gives the electronic permittivity and, except in most magnets, the Born charges. Where it can't take the ground state's functional, another stands in. Harmonic vibrations give the ions' part. Against measurements, r²SCAN's electronic permittivity was typically 5% off (HSE06's 2%), at worst 31% high or 66% low, and the top frequency 3%. Across 120 crystals, r²SCAN's static permittivity was typically 4% off below 20, and 21% above. Our DFT code gives the electrons' response and force constants. A repeat uses VASP. Our own scripts take slopes where runs give only forces or Berry phases, impose symmetry and sum rules, find the modes, and apply Gonze and Lee's formulas."}, "notes": ["Our DFT code calculated the response to a field by perturbation theory in r²SCAN, and the vibrations at Γ from displacements in r²SCAN+rVV10, for the relaxed crystal."], "structure": {"cell": {"a": 6.242}, "sites": [["Sr", "4a", 0, 0, 0], ["Se", "4b", 0.5, 0.5, 0.5]], "relaxed_in": "r²SCAN+rVV10", "starting_structure": "a measured one from the Crystallography Open Database"}, "values": {"electronic_permittivity": "4.72 (in r²SCAN)", "static_permittivity": 10.2, "refractive_index": "2.172 (in r²SCAN)", "birefringence": "0 (in r²SCAN)", "lowest_optical_vibration_at_Γ_in_cm⁻¹": 140, "highest_vibration_at_Γ_without_the_longitudinal_shift_in_cm⁻¹": 140, "highest_vibration_at_Γ_with_the_longitudinal_shift_in_cm⁻¹": 206}, "notes_on_the_results": {"notes": ["Electronic permittivity ε∞, with the ions held: 4.72. Well below the gap and above the vibrations, the mean gives a refractive index of 2.172.", "Born charges in e, as means over directions: Sr +2.35, Se −2.35.", "Static permittivity, with the ions free and the cell held: 10.2. The ions' part comes from the vibration at 140 cm⁻¹, whose kinetic energy is 53% Se and 47% Sr.", "Optical vibrations at Γ, without the longitudinal shift, in cm⁻¹: 140* (×3). Those marked * are infrared-active. With the field that a long polar wave brings, the highest frequency in any direction is 206 cm⁻¹."]}, "run_times": {"this_calculation": ["Our DFT code, r²SCAN+rVV10 finite-difference Γ-point phonons with their ground state (2 atoms, 5×5×5 k-mesh): 11 s on 4 vCPUs (Intel Xeon).", "Our DFT code, r²SCAN DFPT permittivity and Born charges with their ground state (2 atoms, 5×5×5 k-mesh, 6×6×6 k-mesh for the field's response in a reduced basis): 19 s on 4 vCPUs (Intel Xeon).", "Together these used 2.0 vCPU-minutes."]}}